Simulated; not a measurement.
{"formula": "KNa5I6", "space_group": "C2/m", "property": "relaxed structure and formation energy", "method": {"name": "r²SCAN+rVV10", "program": "our DFT code"}, "notes": ["A learned potential took the relaxation's first steps, and DFT finished it. No distortion of lower symmetry was looked for, except any that an order of spins or orbitals brings, so the crystal may be unstable against one.", "The values with spin–orbit coupling rest on a further run, with no atom moved. All the others leave it out. In our tests on six compounds, our DFT code and VASP differed by 0.01 eV per atom on average in the coupling's effect on the formation energy.", "The hull is built from a list of measured and predicted phases of these elements, in the same method. Most of those were relaxed by a learned potential and then loosely by DFT, which in a few left the potential's cell as it was.", "A label such as Na1 counts that element's sites, in the structure's order.", "The formation energy is relative to bcc K, bcc Na and solid I₂.", "Our list of phases has no other structure of this formula, so none was compared.", "The gap of a halide in r²SCAN+rVV10 is typically 25 to 35% too narrow, by our tests.", "With spin–orbit coupling a gap in r²SCAN+rVV10 is usually too narrow, so it needn't be nearer the real one than the gap without."], "structure": {"cell": {"a": 7.971, "b": 13.807, "c": 7.961, "beta": 109.52}, "sites": [["K", "2a", 0, 0, 0], ["Na", "2d", 0, 0.5, 0.5], ["Na", "4g", 0, 0.3322, 0], ["Na", "4h", 0, 0.1635, 0.5], ["I", "4i", 0.2611, 0, 0.7399], ["I", "8j", 0.2396, 0.326, 0.743]], "relaxed_in": "r²SCAN+rVV10", "before_relaxation": {"source": "a calculated one from the Alexandria database", "space_group": "C2/m", "cell": {"a": 8.132, "b": 14.095, "c": 8.124, "beta": 109.57}, "sites": [["K", "2a", 0, 0, 0], ["Na", "2d", 0, 0.5, 0.5], ["Na", "4g", 0, 0.332, 0], ["Na", "4h", 0, 0.1643, 0.5], ["I", "4i", 0.2608, 0, 0.739], ["I", "8j", 0.2394, 0.3257, 0.7437]]}}, "values": {"formation_energy_eV_per_atom": -1.5, "energy_above_hull_meV_per_atom": 9, "cohesive_energy_eV_per_atom": 2.78, "band_gap_eV": 4.4, "gap_is_direct": true, "least_direct_gap_eV": 4.4, "density_g_per_cm3": 3.68, "volume_Å3_per_atom": 34.41, "magnetic_order": "none", "formation_energy_with_spin_orbit_eV_per_atom": -1.485, "band_gap_with_spin_orbit_eV": 4.08, "least_direct_gap_with_spin_orbit_eV": 4.08, "dimensions_of_bonding": 3, "is_polar": false, "nearest_neighbours_Å": {"Na–I": 3.12, "K–I": 3.38}, "neighbours": {"K": "6 I (4 at 3.38 and 2 at 3.39 Å) [KI₆ octahedron]", "Na1": "6 I (2 at 3.12 and 4 at 3.27 Å) [NaI₆ octahedron, angles 85 to 95°]", "Na2": "6 I (4 at 3.23 and 2 at 3.26 Å) [NaI₆ octahedron, angles 88 to 95°]", "Na3": "6 I (2 at 3.15, 2 at 3.23 and 2 at 3.28 Å) [NaI₆ octahedron, angles 88 to 95°]", "I1": "5 Na (1 at 3.12, 2 at 3.23 and 2 at 3.26 Å) and 1 K at 3.39 Å", "I2": "5 Na at 3.15 to 3.28 Å and 1 K at 3.38 Å"}, "lowest_mixture_of_other_formulas": [{"formula": "NaI", "space_group": "Fm-3m", "share_of_atoms": 0.833, "formation_energy_eV_per_atom": -1.472, "structure_is_from": "the Materials Project"}, {"formula": "KI", "space_group": "Fm-3m", "share_of_atoms": 0.167, "formation_energy_eV_per_atom": -1.693, "structure_is_from": "the Materials Project"}], "energy_above_that_mixture_meV_per_atom": 9}, "notes_on_the_results": {"notes": ["Through their 6 I, Na1 and Na3 each share edges with 10 Na, and corners with 4 Na (Na–I–Na 175°). Through its 6 I, Na2 shares edges with 9 Na, and corners with 6 Na (Na–I–Na 175°). That count leaves out K.", "The relaxed crystal is itself among the listed phases, one from Alexandria.", "No moments survive from a start with parallel spins.", "The band gap is direct, at Γ."], "on_the_method": {"known_error": "On compounds with a large volume per atom in our tests, it missed measured formation enthalpies by 0.06 eV per atom and volumes by 1.7% on average. Its competing phases and elements may have used any of our builds. Put on one zero, their energies agreed within 0.13 meV per atom in nine of ten, but about one magnetic run in fifty ended in another state."}}, "run_times": {"relaxation_and_ground_state": ["The learned potential PET-MAD, first guess at the structure, which DFT may not use (12 atoms): 14 s on 4 vCPUs (AMD EPYC).", "Our DFT code, r²SCAN+rVV10 single point, 2 runs (12 atoms, 3×3×3 k-mesh): 17 s and 22 s (spin-polarised) on 4 vCPUs (Intel Xeon).", "Our DFT code, r²SCAN+rVV10 single point (12 atoms, 96 k-points): 10 s on 16 vCPUs (Intel Xeon).", "Our DFT code, r²SCAN+rVV10 relaxation (12 atoms, 3×3×3 k-mesh, 4 steps): 12 s on 16 vCPUs (Intel Xeon).", "Our DFT code, r²SCAN+rVV10 single point with band energies (12 atoms, 3×3×3 k-mesh, bands at 80 k-points): 14 s on 16 vCPUs (Intel Xeon).", "Our DFT code, r²SCAN+rVV10 single point with band energies (12 atoms, 3×3×3 k-mesh, bands at 5 k-points): 20 s on 4 vCPUs (Intel Xeon).", "Our DFT code, r²SCAN+rVV10+SOC single point with band energies, 2 runs (12 atoms, 3×3×3 k-mesh): 20 s (bands at 12 k-points) and 20 s (with a search for the band edges over many further k-points) on 16 vCPUs (Intel Xeon).", "Together these used 25 vCPU-minutes."]}}